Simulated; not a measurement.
{"material": "amorphous Dy₀.₆Hf₀.₄O₁.₇ on GaN", "family": "amorphous insulators on GaN and silicon carbide", "design": {"channel": "GaN", "host": "Dy", "guest": "Hf", "share": 0.4, "nitrogen": 0}, "what": "one cell of amorphous Dy₀.₆Hf₀.₄O₁.₇", "formula": "Dy22Hf15O63", "method": "Quenched from the melt with the learned potential PET-MAD, which also gave the vibrations, and relaxed with its cell in r²SCAN (our DFT code). The gap with vibrations is from one snapshot, so its difference from the gap at rest is noisy. A gap is at Γ. It passes over one filled level for every 20 anions, and up to as many empty ones that are spread over fewer than ten atoms. The optical permittivity is from r²SCAN in VASP.", "check_against_measurements": {"summary": "Barriers for holes were compared with 18 photoemission values from three groups, mostly of simple oxides on GaN. A change of insulator within one group's values was 0.63 eV off, against 1.03 eV for predicting no change, but among the metal oxides alone it was hardly better than predicting no change. Barriers for electrons failed the same check (1.6 eV off, no better than no change), and oxynitrides, the interface's own dipole and the other properties are unchecked.", "properties": {"barrier for holes": {"bar": "missed, with an error in a change of 0.63 eV, where 0.5 was allowed and predicting no change gives 1.03", "least_change_taken_as_resolved": "0.65 eV"}}, "failed": {"barrier for electrons": "an error in a change of 1.63 eV, against a bar of 0.50 and 1.60 for predicting no change"}}, "known_limit": "Against 12 measured cases on GaN and SiC, ten of this method's conduction edges were within about 0.8 eV, as often high as low. MgO's was about 3 eV too low, and that of an oxide of Al and Ti 1.5 eV too high. So a change in the barrier for electrons between insulators was no better than predicting none. Where our DFT code holds a lanthanide's 4f shell in the core, it uses pslibrary's PAW files with an added f projector. That projector was set by agreement with VASP, so a repeat in VASP isn't wholly independent.", "caveats": ["The learned potential treated Dy as Y. DFT has Dy with its 4f shell in the core, so the edges leave out any 4f levels.", "By our own rule, a cell is partly crystallised if its cations' strongest Bragg peak is over half a perfect crystal's. Glassy ones have 0.15 to 0.4 of it, and some lie between.", "The hybrid's gaps of these glasses can miss those of real films by about 2 eV either way. Silica's is 9.9 eV against a measured 8.9 (Afanas'ev and Stesmans, 2000), and MgO's barriers on GaN are 2.3 eV for holes and 0.1 for electrons, against a measured 1.2 and 2.8 (Supardan and colleagues, 2019)."], "quench_ps": 13.8, "partly_crystallised": false, "density_g_cm3": 8.63, "optical_permittivity_zz": 3.886, "gap_ev": {"r2scan": 4.444, "hse06": 5.454, "dielectric_dependent_pbe0": 6.264, "dielectric_dependent_pbe0_with_vibrations": 6.05}, "cations": {"Dy": {"anions_around": 6.591, "median_bond_angstrom": 2.309}, "Hf": {"anions_around": 5.867, "median_bond_angstrom": 2.077}}, "largest_force_left_ev_angstrom": 0.034, "structure_from_learned_potential": {"lattice_angstrom": [[11.181, 0.0, 0.0], [0.0, 11.181, 0.0], [0.0, 0.0, 11.181]], "sites_fractional": [["O", 0.3659, 0.16, 0.1285], ["Dy", 0.2011, 0.285, 0.1538], ["Dy", 0.4721, 0.2103, 0.7184], ["Dy", 0.1944, 0.3924, 0.824], ["O", 0.5664, 0.288, 0.224], ["O", 0.474, 0.0603, 0.8427], ["O", 0.3537, 0.9936, 0.3387], ["Dy", 0.431, 0.1782, 0.3275], ["Dy", 0.1779, 0.642, 0.6413], ["Hf", 0.5988, 0.0057, 0.962], ["O", 0.5812, 0.8043, 0.4041], ["O", 0.1292, 0.0976, 0.1833], ["Dy", 0.8045, 0.5676, 0.4079], ["Hf", 0.465, 0.2906, 0.0425], ["O", 0.8711, 0.2329, 0.0488], ["O", 0.7947, 0.7283, 0.9467], ["O", 0.634, 0.1209, 0.625], ["O", 0.5144, 0.9302, 0.1171], ["Dy", 0.7391, 0.3466, 0.9145], ["O", 0.6146, 0.0704, 0.3635], ["Hf", 0.6745, 0.485, 0.6555], ["Dy", 0.4688, 0.5143, 0.8346], ["O", 0.3018, 0.5265, 0.728], ["O", 0.5856, 0.6865, 0.1373], ["O", 0.6166, 0.1889, 0.9973], ["Hf", 0.7973, 0.0739, 0.7026], ["O", 0.2987, 0.2788, 0.6599], ["Hf", 0.6923, 0.2264, 0.4718], ["O", 0.3661, 0.003, 0.5895], ["Dy", 0.27, 0.9724, 0.1585], ["O", 0.3086, 0.8789, 0.9836], ["O", 0.2122, 0.5294, 0.4806], ["Hf", 0.0932, 0.4226, 0.3885], ["O", 0.9367, 0.9338, 0.3179], ["O", 0.5446, 0.8366, 0.8972], ["O", 0.7559, 0.9183, 0.5995], ["O", 0.1193, 0.8357, 0.595], ["Dy", 0.5326, 0.4861, 0.2207], ["O", 0.8182, 0.2004, 0.3438], ["O", 0.1145, 0.5595, 0.9398], ["O", 0.9274, 0.7174, 0.4215], ["Hf", 0.9535, 0.3548, 0.6311], ["Hf", 0.9884, 0.1808, 0.9263], ["O", 0.8375, 0.1992, 0.8246], ["O", 0.3321, 0.7464, 0.5017], ["O", 0.9289, 0.7706, 0.756], ["Dy", 0.0099, 0.1341, 0.3335], ["O", 0.0699, 0.2781, 0.5063], ["O", 0.8362, 0.2161, 0.5858], ["Dy", 0.5615, 0.9617, 0.5272], ["O", 0.5997, 0.3535, 0.7615], ["O", 0.0593, 0.7903, 0.081], ["Hf", 0.2525, 0.9151, 0.4688], ["O", 0.7403, 0.9932, 0.1022], ["O", 0.8436, 0.4943, 0.9912], ["O", 0.7291, 0.5172, 0.2374], ["O", 0.71, 0.4048, 0.4941], ["O", 0.3669, 0.4112, 0.1323], ["O", 0.1693, 0.8268, 0.3235], ["Dy", 0.2717, 0.6519, 0.3277], ["O", 0.9683, 0.0201, 0.6679], ["O", 0.127, 0.2804, 0.9759], ["O", 0.1856, 0.7662, 0.8152], ["O", 0.1193, 0.0366, 0.4673], ["O", 0.0538, 0.2584, 0.7552], ["Dy", 0.8819, 0.8814, 0.0204], ["Hf", 0.749, 0.6117, 0.0832], ["Dy", 0.7319, 0.1823, 0.1739], ["Hf", 0.4558, 0.7687, 0.0417], ["O", 0.8296, 0.7471, 0.183], ["Dy", 0.1623, 0.1434, 0.6284], ["Hf", 0.511, 0.6818, 0.5194], ["O", 0.4993, 0.5242, 0.6161], ["Dy", 0.7013, 0.7829, 0.7609], ["O", 0.2032, 0.0141, 0.7706], ["Dy", 0.3678, 0.9042, 0.7856], ["O", 0.0002, 0.0001, 0.9188], ["O", 0.4506, 0.5655, 0.3804], ["Dy", 0.6588, 0.8751, 0.2435], ["O", 0.3117, 0.7212, 0.1496], ["O", 0.9484, 0.4678, 0.4846], ["Dy", 0.3627, 0.4087, 0.5225], ["O", 0.2755, 0.3209, 0.3574], ["O", 0.7379, 0.9693, 0.8498], ["O", 0.5874, 0.444, 0.0188], ["O", 0.0561, 0.498, 0.7061], ["O", 0.0429, 0.3202, 0.2573], ["O", 0.5193, 0.807, 0.6548], ["Hf", 0.0652, 0.8992, 0.7708], ["O", 0.0871, 0.5897, 0.2812], ["O", 0.3739, 0.6459, 0.9389], ["O", 0.5028, 0.2638, 0.493], ["Dy", 0.9384, 0.5881, 0.8469], ["Hf", 0.0062, 0.7633, 0.2652], ["Dy", 0.9372, 0.8861, 0.5136], ["O", 0.3887, 0.3297, 0.8852], ["O", 0.6474, 0.5973, 0.7988], ["O", 0.696, 0.6426, 0.5578], ["O", 0.8318, 0.4428, 0.7423], ["Hf", 0.2005, 0.7053, 0.9892]]}, "structure_after_r2scan": {"lattice_angstrom": [[11.072, 0.03, -0.047], [0.03, 11.174, -0.141], [-0.047, -0.141, 11.294]], "sites_fractional": [["O", 0.352, 0.1493, 0.1313], ["Dy", 0.1874, 0.2764, 0.1515], ["Dy", 0.4617, 0.2007, 0.7239], ["Dy", 0.1883, 0.3868, 0.8199], ["O", 0.5595, 0.2815, 0.2129], ["O", 0.4794, 0.0571, 0.8484], ["O", 0.3413, 0.9975, 0.3369], ["Dy", 0.4292, 0.1782, 0.3236], ["Dy", 0.1683, 0.6343, 0.6491], ["Hf", 0.6102, 0.0027, 0.9671], ["O", 0.6051, 0.8051, 0.4034], ["O", 0.1074, 0.0953, 0.1919], ["Dy", 0.8051, 0.5671, 0.4146], ["Hf", 0.4531, 0.2746, 0.0395], ["O", 0.8721, 0.2513, 0.0351], ["O", 0.7937, 0.7265, 0.9472], ["O", 0.6295, 0.1193, 0.6265], ["O", 0.5446, 0.9275, 0.123], ["Dy", 0.7312, 0.348, 0.9094], ["O", 0.6138, 0.0713, 0.3741], ["Hf", 0.666, 0.4859, 0.6612], ["Dy", 0.4644, 0.5064, 0.8482], ["O", 0.3019, 0.5183, 0.7269], ["O", 0.579, 0.6563, 0.114], ["O", 0.6161, 0.1854, 0.9962], ["Hf", 0.7942, 0.0662, 0.7004], ["O", 0.2916, 0.2756, 0.6553], ["Hf", 0.6926, 0.2221, 0.4742], ["O", 0.3669, 0.0089, 0.5874], ["Dy", 0.2468, 0.965, 0.1641], ["O", 0.3136, 0.8835, 0.9886], ["O", 0.2199, 0.5396, 0.4806], ["Hf", 0.1038, 0.4182, 0.3912], ["O", 0.8815, 0.9694, 0.3452], ["O", 0.5456, 0.8356, 0.9004], ["O", 0.7555, 0.9093, 0.6051], ["O", 0.1243, 0.8301, 0.5937], ["Dy", 0.5306, 0.4811, 0.2064], ["O", 0.8063, 0.2229, 0.3383], ["O", 0.1169, 0.5644, 0.9329], ["O", 0.9233, 0.7221, 0.4042], ["Hf", 0.9353, 0.361, 0.6174], ["Hf", 0.983, 0.1829, 0.9144], ["O", 0.8234, 0.1943, 0.8209], ["O", 0.3506, 0.7623, 0.4806], ["O", 0.9442, 0.7655, 0.7733], ["Dy", 0.9942, 0.142, 0.3462], ["O", 0.0638, 0.28, 0.5036], ["O", 0.8454, 0.1919, 0.576], ["Dy", 0.5596, 0.9581, 0.5309], ["O", 0.5864, 0.3525, 0.7535], ["O", 0.07, 0.7974, 0.0827], ["Hf", 0.2518, 0.9192, 0.4704], ["O", 0.7613, 0.0087, 0.1008], ["O", 0.8356, 0.4961, 0.995], ["O", 0.7308, 0.5211, 0.2405], ["O", 0.7494, 0.3968, 0.5215], ["O", 0.3559, 0.3993, 0.1301], ["O", 0.1574, 0.8263, 0.3263], ["Dy", 0.2839, 0.6537, 0.3273], ["O", 0.9701, 0.0137, 0.6731], ["O", 0.1256, 0.2764, 0.9706], ["O", 0.2015, 0.7694, 0.8124], ["O", 0.1056, 0.0315, 0.4701], ["O", 0.0392, 0.2606, 0.7505], ["Dy", 0.8892, 0.8823, 0.0121], ["Hf", 0.7539, 0.6209, 0.09], ["Dy", 0.7407, 0.2015, 0.1611], ["Hf", 0.4637, 0.7787, 0.0526], ["O", 0.8411, 0.7589, 0.1773], ["Dy", 0.1489, 0.1429, 0.6298], ["Hf", 0.521, 0.685, 0.5088], ["O", 0.4989, 0.5325, 0.6043], ["Dy", 0.6966, 0.7787, 0.7645], ["O", 0.2092, 0.0171, 0.7675], ["Dy", 0.3728, 0.9006, 0.7916], ["O", 0.0074, 0.0034, 0.9173], ["O", 0.4616, 0.5699, 0.3696], ["Dy", 0.7038, 0.9115, 0.2704], ["O", 0.3149, 0.7336, 0.1542], ["O", 0.9632, 0.4842, 0.4864], ["Dy", 0.3633, 0.409, 0.5317], ["O", 0.2724, 0.3206, 0.3619], ["O", 0.7461, 0.9613, 0.8526], ["O", 0.5705, 0.4236, 0.0102], ["O", 0.0493, 0.4926, 0.7059], ["O", 0.0353, 0.3246, 0.2611], ["O", 0.5199, 0.8061, 0.6541], ["Hf", 0.0725, 0.8995, 0.7704], ["O", 0.098, 0.582, 0.2707], ["O", 0.3781, 0.6487, 0.946], ["O", 0.5124, 0.279, 0.4825], ["Dy", 0.9336, 0.5836, 0.8529], ["Hf", 0.0175, 0.7379, 0.2545], ["Dy", 0.9395, 0.889, 0.5091], ["O", 0.3799, 0.3173, 0.8816], ["O", 0.6402, 0.5925, 0.8052], ["O", 0.703, 0.6408, 0.5672], ["O", 0.8262, 0.4387, 0.7495], ["Hf", 0.2101, 0.7087, 0.9837]]}, "run_times": ["r²SCAN and HSE06 on the channel's crystal in our DFT code (4 atoms): 11 s on 16 vCPUs (Intel Xeon).", "melt, quench and vibrations of the glass with PET-MAD, 6 runs (100 atoms): 856 to 1,541 s each on 4 vCPUs (AMD EPYC, Intel Xeon).", "r²SCAN relaxation of the glass in our DFT code, 6 runs (100 atoms): 119 to 404 s each on 16 vCPUs (AMD EPYC, Intel Xeon).", "levels of the glass in our DFT code, once with HSE06 and twice with dielectric-dependent PBE0, 6 runs (100 atoms): 365 to 754 s each on 16 vCPUs (AMD EPYC).", "melt and quench of the insulator on the channel with PET-MAD, 10 runs (285 atoms): 618 to 1,987 s each on 16 vCPUs (AMD EPYC, Intel Xeon).", "r²SCAN relaxation of the stack in our DFT code, 10 runs (375 atoms): 428 to 2,221 s each on 16 vCPUs (Intel Xeon)."]}